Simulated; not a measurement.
{"property": "XPS core-level shifts at a defect", "host": "zinc-blende GaAs", "formula": "GaAs", "space_group": "F-43m", "defect": "O on a site of As", "symbol": "O_As(+1)", "charge": 1, "series": ["Core-level shifts of the host's atoms around a guest on a site of As in zinc-blende GaAs"], "method": "Every value is calculated by DFT, and not measured, in the plane-wave PAW program VASP 6.6.1. The cell has 216 sites, on a lattice from r²SCAN in our DFT code, with one mean-value k-point, a cutoff of 410 eV, a finer grid for the density than usual and the PAW files As_GW, Ga_GW and O. The Ga that gets a hole has Ga_d_GW instead, whose d shell is in the valence, both with the hole and without, but not in the relaxation or the table of atoms. The start is the lowest state of this charge in an earlier search of many sites, shapes and spins, in r²SCAN and HSE06. Its relaxation is in the meta-GGA r²SCAN, as a closed shell. That state's bonds, charges and core levels are used to choose at most three atoms, within 5.5 Å of the defect. On that structure, r²SCAN, the screened hybrid HSE06 and the GGA PBEsol give each one's binding energy as the difference of two total energies (ΔSCF), without and with a whole core hole. Its electron leaves the cell, the valence electrons relax, and the atoms and the other core electrons are held. The hole has no spin, and there is no spin–orbit coupling. Such an energy holds a constant of the PAW file, so only its shift is given, from a reference in the same supercell. Our own code aligns each cell with the perfect one by its far atoms' core levels, and takes out the potential of a charged defect's images, as Kumagai and Oba's point charges (Phys. Rev. B 89, 195205) in the crystal's calculated static permittivity. Bader charges are from critic2, with the smooth valence density summed in the whole density's basins, so they can differ from all-electron ones. The warm-ups start from neutral atoms' density, which in a charged cell draws a harmless warning from VASP's mixer (BRMIX).", "definitions": "A positive shift is to a higher binding energy. It's that between two peaks of one sample, with one Fermi level, in the limit of few defects. A defect that moves the Fermi level also moves all the peaks together, which isn't counted. A charged defect's own potential is counted, with no screening by free carriers or by a nearby defect of the other sign. The initial-state part is from the Kohn–Sham core level in the ground state, and the screening part is the rest, which is negative where the electrons screen the hole better than at the reference. The final state is the one that an SCF with a closed shell reached, and there are no satellites, widths or intensities. Few atoms lie beside a dilute defect, so a shift doesn't show that its peak could be seen. A small v is a vacancy.", "lab_check": "This method missed its lab check, whose mark was a mean miss of 25%. On 36 shifts of a host's atom with one or two known bonds changed, r²SCAN's mean miss was 0.63 eV, or 56% of the measured shifts' mean size (59% in HSE06 and 52% in PBEsol). Of the 34 that were measured at 0.3 eV or more, it gave 33 the right sign and 1 almost no shift, but it gave the smaller shift of Si–H in silicon the wrong sign. All are lines of O, C, Si, Ge or As, so no metal's line was checked, and none was measured at a lone defect in a bulk crystal. They are of the same bond at a surface, at an interface or in a film, where its strain, screening and charge differ. Our shift was too large in 13 of the 14 where our defect was charged (mostly O–H), and too small in 15 of the 22 where it was neutral. On 6 shifts between two forms of a guest, mostly in heavily doped or implanted samples, r²SCAN's mean miss was 2.55 eV (89%), with every sign right. Most of that miss is from two shifts in SiO₂ between forms of opposite charge, which it made about 2.5 times too large.", "known_error": "In our tests in r²SCAN, a cell about twice as large moved 35 shifts at 16 charged defects by a mean 0.02 eV (1.5% of their mean size) and at most 0.08, and 12 shifts at 6 neutral ones by a mean 0.04 eV (6%) and at most 0.15, at a deep defect in silicon. A cutoff of 600 eV with harder PAW files for the light elements moved 20 shifts by a mean 0.01 eV (0.7%). Like atoms' core levels in the perfect cells differ by up to 0.04 eV, and mostly by under 0.01, so a shift of under 0.1 eV means little. Searching 61 defects again, with three times the random moves, found a lower state at 7 of their 183 stable charges (4%).", "notes": ["O's own line isn't given, as this defect is the reference for O's other forms in this crystal.", "With one k-point, atoms that should be alike beside a deep defect in silicon can differ in their places and shifts, and the most shifted of them is the one given. This host's narrow gap probably gives it the same error.", "This PAW file for As freezes the shallow 3d shell that holds the hole, which can put its shifts off, above all beside O or F. "], "lines": [{"line": "Ga 2p", "atom": "Ga4", "which": "the Ga whose bonds the defect changes most, or one of several such, which is on or near a site of its own, 2.0 Å from the nearest part of the defect", "neighbours_in_r²SCAN": "1 O at 2.02 Å and 3 As at 2.45 to 2.51 Å", "Bader_charge_in_r²SCAN_e": 0.91, "against": "the line of Ga in the perfect crystal", "shift_eV": {"r²SCAN": 0.62, "HSE06": 0.66, "PBEsol": 0.55}, "agreement_between_methods": "The three methods agree on the sign. They span 0.11 eV, or 18% of their mean size.", "parts_in_r²SCAN_eV": {"initial_state": 0.44, "screening": 0.18}, "alignment_and_images_included_in_r²SCAN_eV": 0.13, "reference_sites_in_r²SCAN": [{"neighbours": "4 As at 2.45 Å", "Bader_charge_e": 0.67}]}, {"line": "As 3d", "atom": "As18", "which": "of the As at and around the defect, the one with the largest initial-state shift, which is on or near a site of its own, 4.5 Å from the nearest part of the defect", "neighbours_in_r²SCAN": "4 Ga at 2.39 to 2.48 Å", "Bader_charge_in_r²SCAN_e": -0.66, "against": "the line of As in the perfect crystal", "shift_eV": {"r²SCAN": 0.37, "HSE06": 0.38, "PBEsol": 0.34}, "agreement_between_methods": "The three methods agree on the sign. They span 0.04 eV, or 11% of their mean size.", "parts_in_r²SCAN_eV": {"initial_state": 0.38, "screening": -0.01}, "alignment_and_images_included_in_r²SCAN_eV": 0.12, "reference_sites_in_r²SCAN": [{"neighbours": "4 Ga at 2.45 Å", "Bader_charge_e": -0.67}]}], "structure_in_r²SCAN": {"shape": "One O lies 0.49 Å from a 4-fold site of As, with 3 Ga at 2.02 Å.", "largest_force_eV_per_Å": 0.03, "triplet_above_the_closed_shell_at_this_structure_and_k_point_eV": 1.25, "primitive_cell_Å": ["2.8340 -2.8341 0.0000", "-2.8340 0.0000 -2.8340", "2.8340 2.8341 0.0000"], "supercell_matrix": [[3, 6, 3], [3, 0, 3], [3, 0, -3]], "nearest_image_Å": 17}, "run_times": ["r²SCAN relaxation in VASP, with core levels and a triplet's single point (216 atoms): 3,541 s on 16 vCPUs (AMD EPYC).", "r²SCAN relaxation of the perfect cell in VASP, with core levels (216 atoms): 655 s on 16 vCPUs (AMD EPYC).", "r²SCAN single point in VASP, and its Bader charges in critic2, 2 runs (216 atoms): 820 to 976 s each on 16 vCPUs (AMD EPYC).", "r²SCAN single points without a core hole and with each, in VASP, from a semilocal warm-up, 4 runs (216 atoms): 730 to 1,581 s each on 16 vCPUs (AMD EPYC).", "HSE06 single point without a core hole, in VASP, from a semilocal warm-up, 4 runs (216 atoms): 1,531 to 3,657 s each on 16 vCPUs (AMD EPYC).", "HSE06 single point with a core hole, in VASP, from a semilocal warm-up, 4 runs (216 atoms): 1,613 to 3,183 s each on 16 vCPUs (AMD EPYC, Intel Xeon).", "PBEsol single points without a core hole and with each, in VASP, from a semilocal warm-up, 4 runs (216 atoms): 564 to 640 s each on 16 vCPUs (AMD EPYC).", "PBEsol single point without a core hole, in VASP, from a semilocal warm-up (216 atoms): 140 s on 16 vCPUs (Intel Xeon)."]}